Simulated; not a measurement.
{"formula": "Na4BaSi2Se6", "space_group": "C2", "property": "orbital make-up of the electronic states", "method": {"name": "r²SCAN+rVV10, with Löwdin's projections of the states", "program": "our DFT code", "known_error": "In our tests on 61 crystals, our DFT code and VASP agreed within 0.05 eV on a centre and 1 point on a share nine times in ten, but another choice of orbitals often changes a share by 10 to 60% of itself, and typically moves a centre by 0.1 eV, or by 0.3 for an early metal's d and 0.7 for a metal's p."}, "notes": ["Our DFT code projects the states on free atoms' orbitals, made orthogonal by Löwdin's method, and our own script averages over energy, so counts and shares are approximate.", "A shell's centre is the mean energy of the middle 80% of its filled states, over all its element's atoms, and its marks are the means around their 10% and 90% points. Its count includes its share of the bonds, so a formally empty shell has one too.", "Energies are from the valence-band top, and states are counted down to −17 eV. A shell may have gaps between its marks, so its centre is a mean and needn't be a level. Weight in a distant band can pull a mark far out, and the centre too.", "The shares of the highest filled and the lowest empty state are means over any states that are degenerate with them. Those within 0.3 eV can differ, since a flatter band nearby can outweigh that state.", "The rest of the states lies in shells that aren't named, such as most elements' outer s, or in no orbital, as between the atoms. Most metals' empty p shells aren't projected on, so their neighbours' counts and shares take in part of that weight.", "The empty d shell of Ba is projected on for the shares, and not for the counts.", "The d shell of Ba is wide enough to take in part of the neighbours' states, so its weight in the filled states can be too high.", "These states are calculated without spin–orbit coupling, which would split Ba 5p and Se 4p.", "The remaining notes are on the crystal's structure and ground state.", "The gap in r²SCAN+rVV10 is typically 20 to 30% too narrow, by our tests."], "structure": {"cell": {"a": 7.19, "b": 12.398, "c": 7.962, "beta": 107.83}, "sites": [["Na", "2a", 0, 0, 0], ["Na", "2a", 0, 0.3192, 0], ["Na", "2a", 0, 0.6563, 0], ["Na", "2b", 0, 0.4909, 0.5], ["Ba", "2b", 0, 0.1584, 0.5], ["Si", "4c", 0.0506, 0.8259, 0.6555], ["Se", "4c", 0.2176, 0.836, 0.2498], ["Se", "4c", 0.2196, 0.6691, 0.752], ["Se", "4c", 0.2502, 0.9712, 0.7544]], "relaxed_in": "r²SCAN+rVV10", "starting_structure": "a calculated one from the Open Quantum Materials Database"}, "values": {"filled_shells": {"Ba 5p": {"electrons_per_atom": 6.0, "centre_eV": -12.11, "lower_mark_eV": -12.9, "upper_mark_eV": -11.5}, "Si 3p": {"electrons_per_atom": 2.4, "centre_eV": null, "lower_mark_eV": null, "upper_mark_eV": -1.6}, "Se 4p": {"electrons_per_atom": 5.0, "centre_eV": -1.61, "lower_mark_eV": -4.0, "upper_mark_eV": -0.4}}, "shares_within_0.3_eV_of_the_valence_band_top_percent": {"Se 4p": 82, "Si 3p": 9, "Ba 5d": 2, "the rest": 8}, "shares_within_0.3_eV_of_the_conduction_band_bottom_percent": {"Ba 5d": 39, "Si 3p": 15, "Se 4p": 14, "the rest": 33}, "shares_of_the_highest_filled_state_percent": {"Se 4p": 81, "Si 3p": 9, "Ba 5d": 1, "the rest": 9}, "shares_of_the_lowest_empty_state_percent": {"Ba 5d": 46, "Si 3p": 14, "Se 4p": 12, "the rest": 28}}, "ground_state": {"method": "r²SCAN+rVV10", "program": "our DFT code", "energy_above_hull_meV_per_atom": 0, "magnetic_order": "none"}, "notes_on_the_results": {"notes": ["Part of Si 3p lies far down, among the s bands, which pull its lower mark down to −12.1 eV, and can pull its centre too, which comes out at −4.85 eV, so neither is given as a value.", "The highest energy at which Ba 5p holds most of the states is −12.59 eV, with no empty range between that and the next filled states."]}, "run_times": {"this_property": ["Our DFT code, r²SCAN+rVV10 single point with density of states, 2 runs (13 atoms, 100 k-points, 800-point k-mesh for the density of states): 68 s each on 16 vCPUs (AMD EPYC).", "Of these, the runs added for the analysis of the shells (methods run: r²SCAN+rVV10) used 18 vCPU-minutes.", "Of these, the runs added for the analysis of the band edges (methods run: r²SCAN+rVV10) used 18 vCPU-minutes.", "A calculation may also rest on runs that weren't added for it."]}}